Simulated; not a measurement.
{"formula": "MgAg2Sb", "space_group": "P4/mmm", "property": "relaxed structure and formation energy", "method": {"name": "r²SCAN", "program": "dft", "known_error": "On compounds other than oxides and halides in our tests, it missed measured formation enthalpies by 0.06 eV per atom and volumes by 1.6% on average. Its competing phases and elements may have used any of our builds. Put on one zero, their energies agreed within 0.13 meV per atom in nine of ten, but about one magnetic run in fifty ended in another state."}, "notes": ["A learned potential took the relaxation's first steps, and DFT finished it. No distortion of lower symmetry was looked for, except any that an order of spins or orbitals brings, so the crystal may be unstable against one.", "The values with spin–orbit coupling rest on a further run, with no atom moved. All the others leave it out.", "The hull is built from a list of measured and predicted phases of these elements, in the same method. Most of those were relaxed by a learned potential and then loosely by DFT, which in a few left the potential's cell as it was.", "In our tests the cohesive energies of 22 transition metals missed by 0.4 eV per atom on average, and a compound carries its elements' errors in proportion.", "The states at the Fermi level are averaged over about 0.1 eV.", "The formation energy is relative to hcp Mg, fcc Ag and rhombohedral Sb.", "Our list of phases has no other structure of this formula, so none was compared."], "values": {"formation_energy_eV_per_atom": -0.111, "energy_above_hull_meV_per_atom": 104, "cohesive_energy_eV_per_atom": 2.61, "band_gap_eV": 0.0, "states_at_fermi_level_per_eV_per_atom": 0.22, "unenhanced_sommerfeld_coefficient_mJ_per_K2_per_mol_of_atoms": 0.51, "density_g_per_cm3": 7.55, "volume_Å3_per_atom": 19.88, "magnetic_order": "none", "formation_energy_with_spin_orbit_eV_per_atom": -0.11, "band_gap_with_spin_orbit_eV": 0.0, "states_at_fermi_level_with_spin_orbit_per_eV_per_atom": 0.22, "dimensions_of_bonding": 3, "is_polar": false, "nearest_neighbours_Å": {"Ag–Ag": 3.0, "Mg–Sb": 3.0}, "neighbours": {"Mg": "4 Sb at 3.00 Å and 8 Ag at 3.07 Å [cuboctahedron]", "Ag": "4 Ag at 3.00 Å, 4 Mg at 3.07 Å and 4 Sb at 3.07 Å [cuboctahedron]", "Sb": "4 Mg at 3.00 Å and 8 Ag at 3.07 Å [cuboctahedron]"}, "lowest_mixture_of_other_formulas": [{"formula": "Ag", "share_of_atoms": 0.5}, {"formula": "Mg3Sb2", "space_group": "Ia-3", "share_of_atoms": 0.417, "formation_energy_eV_per_atom": -0.517, "structure_is_from": "the Materials Project"}, {"formula": "Sb", "share_of_atoms": 0.083}], "energy_above_that_mixture_meV_per_atom": 104}, "structure": {"cell": {"a": 4.236, "c": 4.432}, "sites": [["Mg", "1a", 0, 0, 0], ["Ag", "2e", 0, 0.5, 0.5], ["Sb", "1c", 0.5, 0.5, 0]], "relaxed_in": "r²SCAN", "before_relaxation": {"source": "a calculated one from the Alexandria database", "space_group": "P4/mmm", "cell": {"a": 4.294, "c": 4.411}, "sites": [["Mg", "1a", 0, 0, 0], ["Ag", "2e", 0, 0.5, 0.5], ["Sb", "1c", 0.5, 0.5, 0]]}}, "notes_on_the_results": {"notes": ["The Mg₃Sb₂ in the mixture lies 21 meV per atom below its usual form, which is in space group P-3m1 (COD 1539534).", "No lower state came from starting with parallel spins."]}, "run_times": {"relaxation_and_ground_state": ["The learned potential PET-MAD, first guess at the structure, which DFT may not use (4 atoms): 16 s on 4 vCPUs (AMD EPYC).", "r²SCAN single point, 4 runs (4 atoms): from 7 s (392 k-points, light settings) to 14 s (108 k-points, spin-polarised) on 4 vCPUs (Intel Xeon), summing to 41 s.", "r²SCAN relaxation (4 atoms, 432 k-points, 5 steps): 7 s on 4 vCPUs (AMD EPYC).", "r²SCAN relaxation (4 atoms, 2,560 k-points, 6 steps): 21 s on 16 vCPUs (Intel Xeon).", "r²SCAN single point with band energies (4 atoms, 588 k-points, bands at 249 k-points): 12 s on 4 vCPUs (Intel Xeon).", "r²SCAN single point with density of states (4 atoms, 2,000 k-points): 30 s on 4 vCPUs (Intel Xeon).", "r²SCAN+SOC single point with density of states (4 atoms, 2,000 k-points): 14 s on 16 vCPUs (AMD EPYC).", "Together these used 16 vCPU-minutes."]}}